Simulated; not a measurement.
{"formula": "La2Sc2CBi2", "space_group": "I4/mmm", "property": "magnetic ordering temperature, exchange couplings and magnons", "method": {"name": "r²SCAN linear response, with a classical Monte Carlo", "program": "The DFT code and UppASD 6.0.2"}, "notes": ["The spins are turned slightly, with all the electrons free to relax, and the energy is mapped on E = −Σ J e·e over pairs of unit vectors, so a positive J favours parallel spins.", "The Curie–Weiss temperature is much rougher than an ordering temperature, and can have the wrong sign where couplings compete.", "A coupling's neighbours are the number of such pairs that an atom of its first site has, on average.", "The values leave out spin–orbit coupling."], "caution": "Some of these results are doubtful; see the notes after them.", "structure": {"cell": {"a": 4.63, "c": 16.652}, "sites": [["La", "4e", 0, 0, 0.1616], ["Sc", "4c", 0, 0.5, 0], ["C", "2a", 0, 0, 0], ["Bi", "4e", 0, 0, 0.3699]], "relaxed_in": "r²SCAN+rVV10", "starting_structure": "a calculated one from the Alexandria database"}, "values": {"curie_temperature_K": 93, "mean_field_temperature_K": 117, "curie_weiss_temperature_K": 116, "model_keeps_the_order": true, "magnon_bandwidth_meV": 264, "mean_spins_with_what_they_induce_μB": {"La": 0.27, "Sc": 0.32}, "chief_couplings": [{"pair": "Sc–Sc", "distance_Å": 3.27, "neighbours": 4, "J_meV": 0.85}, {"pair": "Sc–Sc", "distance_Å": 4.63, "neighbours": 2, "J_meV": 3.02}, {"pair": "Sc–Sc", "distance_Å": 4.63, "neighbours": 2, "J_meV": 1.53}, {"pair": "Sc–Sc", "distance_Å": 8.33, "neighbours": 2, "J_meV": 1.07}, {"pair": "La–Sc", "distance_Å": 3.55, "neighbours": 4, "J_meV": 2.57}, {"pair": "La–Sc", "distance_Å": 5.83, "neighbours": 8, "J_meV": 0.39}, {"pair": "La–Sc", "distance_Å": 6.09, "neighbours": 4, "J_meV": 1.26}, {"pair": "La–La", "distance_Å": 4.4, "neighbours": 4, "J_meV": 2.37}]}, "ground_state": {"method": "r²SCAN+rVV10", "program": "dft", "energy_above_hull_meV_per_atom": 0, "magnetic_order": "ferromagnetic", "kind_of_order_is_decided_in_this_method": false}, "notes_on_the_results": {"notes": ["No d or f shell in it has a moment of over 0.25 μB, so the model takes the atoms with the largest moments for its spins. Such moments needn't act as rigid spins, so its temperatures may be far off.", "In this calculation it is a metal.", "All of one atom's couplings add up to: La +23.6, Sc +35.0 meV. The model fades them out between 12 and 24 Å, and each sum is of the faded ones, though the chief couplings are given whole.", "In the model this order is stable against every small turn, so no spiral, canting or other order lies lower.", "Moments this small change their size as they turn, which the model leaves out, so the temperatures may be wrong by a factor of two or more.", "The magnons are from linear spin-wave theory without anisotropy, and the stiffness D of ħω = Dq² is 440 meV Å², the geometric mean of three principal values that run from 310 to 890. That is an exchange stiffness A of 1.2 pJ/m. But the long waves depend too much on distant couplings for that to be given as a value. The higher magnons would be broadened by the electrons' spin flips. The model holds these small moments at a fixed size, so its magnons may be far off.", "The response is on a k-mesh of 512 points, with a smearing of 0.1 eV.", "A metal's distant couplings converge slowly. In our test on 142 metals of up to 16 atoms, by the force theorem, a k-mesh 1.5 times as fine, with the couplings faded out by 36 Å, changed the mean-field temperature by a median 1%. It changed those stiffnesses and magnon speeds that we would give as values by a median 3%, and one in ten by over 14%, and it reversed the order's stability against small turns in 9 of the metals.", "The remaining notes are on the crystal's structure and ground state.", "The magnetic order is undecided, since a rougher run with opposed spins, which are slight within the atomic spheres, ended near or below parallel spins and wasn't followed up. DFT often gives a metal weak moments that the real one lacks, so this one's may not be real."]}, "run_times": {"this_property": ["r²SCAN single point (7 atoms, 100 k-points, spin-polarised, light settings): 9 s on 4 vCPUs (AMD EPYC).", "r²SCAN single point with exchange couplings (7 atoms, 512 k-points, spin-polarised): 14 min on 8 vCPUs (Intel Xeon).", "UppASD, classical Heisenberg Monte Carlo temperature scan with the model's ground state and spin waves (4 spins and 2,597 couplings per cell, supercells of some thousands of spins): 3.8 min on 4 vCPUs (AMD EPYC).", "Together these used 2.2 vCPU-hours."]}}